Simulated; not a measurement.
{"formula": "ZnTiN2", "space_group": "I-42d", "property": "Pockels effect", "method": {"name": "r²SCAN perturbation theory for χ⁽²⁾, the Raman tensors, the Born charges and the vibrations at Γ, in a clamped cell at 0 K and at low optical frequency", "program": "The DFT code, with our own scripts for combining those by Veithen, Gonze and Ghosez's formula", "known_error": "In our tests on ten bulk crystals with gaps over 1.5 eV in r²SCAN, a main entry was typically 16% from the measured one and 0.6 to 1.3 times it, but three or four times off against films of AlN and GaN, and other entries were rougher."}, "notes": ["r is in Voigt's notation, with x, y and z along a, b and c. Symmetry gives the entries that aren't listed, and all change sign in the inverted crystal.", "Each largest value is over all polarisations of the light and directions of the field. The field's sense, which isn't given, is the one that makes r positive, and its parts' signs follow that.", "A field E changes the refractive index n by −n³rE/2.", "The remaining notes are on the crystal's structure and ground state.", "The gap in r²SCAN is typically 20 to 30% too narrow, by our tests."], "values": {"largest_r_pm_per_V": 6.12, "largest_n3r_pm_per_V": 122, "largest_n3r_over_the_permittivity_along_the_field_pm_per_V": 8.41, "of_the_largest_r": {"light_polarised": "at θ = 61° from z and φ = 45° from x", "field": "at θ = 44° from z and φ = 45° from x", "electrons_part_pm_per_V": 3.9, "ions_part_pm_per_V": 2.22, "clamped_permittivity_along_the_field": 14.9, "vibrations_that_give_most": [{"frequency_cm-1": 608, "part_pm_per_V": 1.19, "kinetic_energy": "81% on N and 19% on Ti"}, {"frequency_cm-1": 598, "part_pm_per_V": 0.8, "kinetic_energy": "72% on N and 28% on Ti"}]}, "of_the_largest_n3r_over_the_permittivity": {"light_polarised": "at θ = 52° from z and φ = 45° from x", "field": "at θ = 59° from z and φ = 45° from x", "refractive_index": 2.723, "r_pm_per_V": 5.98, "electrons_part_pm_per_V": 3.89, "ions_part_pm_per_V": 2.1, "clamped_permittivity_along_the_field": 14.4, "vibrations_that_give_most": [{"frequency_cm-1": 598, "part_pm_per_V": 1.13, "kinetic_energy": "72% on N and 28% on Ti"}, {"frequency_cm-1": 608, "part_pm_per_V": 0.69, "kinetic_energy": "81% on N and 19% on Ti"}]}, "r_pm_per_V": {"r63": -5.81, "r41": -4.96}, "electrons_parts_pm_per_V": {"r63": -3.55, "r41": -3.31}, "ions_parts_pm_per_V": {"r63": -2.26, "r41": -1.65}, "refractive_indices_for_light_polarised": {"across c": 2.689, "along c": 2.784}}, "structure": {"cell": {"a": 4.576, "c": 9.133}, "sites": [["Zn", "4a", 0, 0, 0], ["Ti", "4b", 0, 0, 0.5], ["N", "8d", 0.2726, 0.25, 0.125]], "relaxed_in": "r²SCAN", "starting_structure": "a calculated one from the Alexandria database"}, "ground_state": {"method": "r²SCAN", "program": "dft", "energy_above_hull_meV_per_atom": 11, "magnetic_order": "none"}, "notes_on_the_results": {"notes": ["The electrons' response keeps r²SCAN's own gap, which is about 2.0 eV on its k-mesh, though a mesh can miss the band edges. The cell is clamped, as above its acoustic resonances, so the part that a piezoelectric strain adds is left out.", "The product n³r is largest for about the same light and field as r.", "The remaining notes are on the crystal's structure and ground state.", "The crystal lies 11 meV per atom above another structure of this formula, one from the Materials Project in space group Pna2_1."]}, "run_times": {"this_property": ["r²SCAN DFPT Raman tensors and χ⁽²⁾ with their ground state (8 atoms, 5×5×5 k-mesh, 5×5×5 k-mesh for the density and further k-points of its own for the field's response): 16 s on 16 vCPUs (AMD EPYC).", "r²SCAN DFPT Γ-point phonons, permittivity and Born charges with their ground state (8 atoms, 147 k-points, 147-point k-mesh for the density and further k-points of its own for the field's response): 14 s on 16 vCPUs (AMD EPYC).", "Together these used 8.0 vCPU-minutes."]}}